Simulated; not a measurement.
{"formula": "MnFeB3", "space_group": "Cmcm", "property": "Bader charges", "method": {"name": "r²SCAN, with Bader's analysis of the density", "program": "our DFT code", "known_error": "In our tests on over 100 crystals, our DFT code's and VASP's mean charges of an element differed by 0.01 e in the median, and by about 0.3 e at most, in perchlorates, where our DFT code's match a calculation with all the electrons."}, "notes": ["A Bader charge is not an oxidation state: in a salt it's usually smaller, and in an alloy it also counts how the atoms share the space.", "Our own script averages the atoms' charges, and gives any maximum of the density on a bond between two like atoms of a non-metal or metalloid to those atoms.", "Electrons between the atoms, as in an electride, count as an atom's unless the density has a maximum there.", "The remaining notes are on the crystal's structure and ground state.", "r²SCAN puts the magnetic metals Cr, Fe and Co too low in energy beside many of their compounds, so one that has been made can seem unstable, most of all where that element is among its competing phases.", "r²SCAN can give a metal moments that are too large, or that the real one lacks, and can choose the wrong order."], "caution": "The crystal's structure or ground state is in some doubt; see the notes after the results.", "values": {"mean_charges_e": {"Mn": 0.98, "Fe": 0.54, "B": -0.51}, "mean_basin_volumes_Å3": {"Mn": 8.2, "Fe": 9.1, "B": 7.4}}, "structure": {"cell": {"a": 2.939, "b": 18.027, "c": 2.974}, "sites": [["Mn", "4c", 0, 0.0722, 0.25], ["Fe", "4c", 0, 0.7959, 0.25], ["B", "4c", 0, 0.3796, 0.25], ["B", "4c", 0, 0.4756, 0.25], ["B", "4c", 0, 0.6739, 0.25]], "relaxed_in": "r²SCAN", "starting_structure": "a calculated one from the Alexandria database"}, "ground_state": {"method": "r²SCAN", "program": "our DFT code", "energy_above_hull_meV_per_atom": 31, "magnetic_order": "antiferromagnetic"}, "notes_on_the_results": {"notes": ["The remaining notes are on the crystal's structure and ground state.", "In its magnetic order, a distortion shifts atoms by up to 0.03 Å, which is averaged out in the structure that is given."]}, "run_times": {"this_property": ["Our DFT code, r²SCAN single point with Bader charges (20 atoms, 616 k-points, spin-polarised): 76 s on 16 vCPUs (AMD EPYC)."]}}